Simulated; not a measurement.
{"material": "amorphous SiO₂/largely crystalline HfO₂ with an oxide layer of 50% Dy and 50% Pr", "family": "dipole layers between amorphous silica and largely crystalline hafnia", "design": {"dopant": "Pr", "codopant": "Dy", "share": 50}, "added_cations_1e14_per_cm2": {"Dy": 3.63, "Pr": 3.63}, "method": "Learned potentials made this structure. NEP89 quenched the two films, and PET-MAD relaxed them, and then, with every mass set to 25 u, melted the middle of the stack at 5000 K, held it at 3200 K for 4.5 ps, cooled it to 1400 K in 9 ps and then to 100 K, and relaxed it. r²SCAN in our DFT code at 500 eV (PAW, Γ point, dipole correction) then relaxed it for up to 12 steps, towards 0.12 eV/Å. Atoms tagged 0 stayed where the potentials put them, and those tagged 2 moved as one body. The undoped stacks' and crystalline oxides' values were calculated beforehand in our DFT code, with the same PAW files. A threshold shift is the vacuum step of a blank, which is the same stack with a layer of HfO₂, less this stack's. The learned potential is poor for open 4f shells, so it melted Y in place of Dy, and only the DFT relaxation tells the two apart. There Dy is trivalent, with its 4f electrons held in the core, so their levels are left out of the gap. The learned potential is poor for open 4f shells, so it melted La in place of Pr, and only the DFT relaxation tells the two apart. There Pr is trivalent, with its 4f electrons held in the core, so their levels are left out of the gap.", "check_against_measurements": "This method missed its check: for six elements, differences between mean shifts were 0.32 V off, where 0.25 was allowed and predicting no change gives 0.44. That supports a large change's direction, and not its size. The other quantities are unchecked. Measured with Dy alone, in other stacks: about −0.25 V from a 1 nm cap, of which an unknown share reached the interface (Van Elshocht et al., Journal of Vacuum Science and Technology B 27, 209, 2009). No measured shift was compared for Pr.", "limits": "There is no silicon channel, gate metal or fixed charge, and the layer was put at the interface by hand. The potentials have no explicit long-range electrostatics. PET-MAD's energies favour large dipoles more than r²SCAN's do, so it probably exaggerates differences between layers. The slab's free faces can set its gap. The melt's height is fixed by an assumed volume for each oxide, which the added thickness mostly repeats.", "note": "This is one small glass. Its step scatters from glass to glass by 0.6 to 1.2 V, depending on the layer, so only the mean of many is a prediction. A state's shares are as our DFT code divides it among the atoms, and another division would give other shares.", "caution": "Some of these results are doubtful; see the notes after them.", "zero_of_the_shifts": "The blank only adds HfO₂ to HfO₂, which should shift nothing, yet its vacuum step lies 0.26 ± 0.05 V from that of the stack with no layer, for an unknown cause. So the zero of these shifts is unsure by about that much, and those from the blank were mostly more negative than the measured ones.", "threshold_shift_of_all_cells_V": {"mean": -0.549, "standard_error": 0.068, "cells": 128, "mean_from_the_stack_with_no_layer": -0.284}, "r2SCAN": {"vacuum_step_hafnia_less_silica_eV": -1.631, "slab_gap_eV": 4.168, "highest_filled_state_shares": {"O": 0.95, "Si": 0.0, "Hf": 0.01, "Pr": 0.03, "Dy": 0.0}, "lowest_empty_state_shares": {"O": 0.4, "Si": 0.0, "Hf": 0.6, "Pr": 0.0, "Dy": 0.0}, "threshold_shift_V": -0.014, "largest_force_left_eV_per_angstrom": 0.115, "dopants": {"Dy": {"effective_coordination_number": 4.97, "oxygen_bond_angstrom": 2.206, "share_of_its_oxygens_on_Si": 0.42, "share_of_its_oxygens_on_Hf": 0.68}, "Pr": {"effective_coordination_number": 5.16, "oxygen_bond_angstrom": 2.389, "share_of_its_oxygens_on_Si": 0.71, "share_of_its_oxygens_on_Hf": 0.35}}, "Si_O_Si_bridges": 39, "oxygens_on_one_Si": 18, "O_O_bonds": 0}, "structure_from_the_learned_potentials": {"cell_angstrom": [10.5, 10.5, 30.0], "elements": "O O O O O O Si Si Si O O O Si O Si Si Si Si O O O O O Si O O O Si O O Si O O O Si O O O Si O O Si O O O O O Si Si O Si O O O O O Si O O Si O Si O Si Si Si O O Si O O O O Hf Hf O Hf Hf O O Hf O O O Hf O O O O O O O Hf O Hf O O O O O Hf Hf O O O Hf Hf Hf O Hf O Hf O O O Hf O Hf O O O O O Hf O O O O O Hf O O Hf O Hf O O O Hf O O Hf Hf O O O O O Pr Dy Dy O O Pr O O Pr Pr Dy Dy O O O O", "tags": "11001100000011010001100001110101101101101100000100001011100001010101011112222112122221212122212121222122211211112112121221211112221211111111221211111111111111111111", "positions_angstrom": [[0.536, 4.889, 12.192], [3.849, 7.786, 10.861], [2.245, 6.961, 6.274], [9.739, 0.756, 5.488], [7.337, 1.838, 11.968], [7.164, 10.201, 10.41], [4.377, 3.445, 7.056], [8.325, 4.834, 6.836], [2.793, 5.748, 7.203], [3.972, 4.904, 6.423], [1.731, 2.239, 9.126], [9.006, 8.667, 5.815], [6.924, 9.685, 14.195], [8.94, 6.268, 13.161], [6.05, 4.673, 9.064], [8.002, 0.374, 11.607], [5.438, 9.182, 6.892], [8.047, 7.608, 6.612], [8.058, 1.578, 7.258], [4.015, 3.632, 15.464], [3.784, 5.171, 10.965], [2.16, 9.079, 8.025], [0.265, 2.458, 7.064], [9.608, 6.411, 8.847], [4.755, 3.789, 8.616], [6.862, 3.678, 10.025], [8.344, 5.974, 15.924], [0.529, 10.266, 11.538], [3.973, 8.956, 6.217], [4.984, 2.535, 17.598], [6.451, 1.424, 7.136], [7.572, 8.539, 15.173], [4.075, 5.438, 13.649], [10.213, 9.863, 7.695], [9.552, 5.377, 11.887], [3.309, 3.199, 12.493], [1.187, 9.284, 5.617], [5.671, 6.122, 9.632], [4.286, 4.465, 12.343], [9.506, 5.06, 7.949], [9.386, 6.113, 10.429], [4.197, 5.23, 15.271], [5.422, 9.258, 8.535], [1.712, 4.614, 7.674], [3.032, 2.526, 6.942], [6.487, 8.022, 6.486], [5.645, 2.652, 6.424], [4.096, 6.495, 9.985], [9.346, 2.083, 6.398], [3.34, 6.514, 8.515], [2.411, 8.58, 6.489], [6.914, 4.845, 7.683], [7.997, 10.0, 12.981], [8.411, 7.38, 8.221], [0.599, 9.449, 10.149], [9.61, 0.623, 11.457], [3.719, 2.407, 16.531], [0.404, 7.352, 8.618], [8.251, 6.157, 5.899], [1.647, 2.975, 7.697], [6.047, 0.08, 6.332], [9.313, 5.631, 14.658], [5.942, 1.275, 8.669], [7.149, 3.418, 11.576], [10.173, 9.781, 6.074], [5.737, 10.452, 9.608], [8.738, 3.546, 5.914], [4.564, 0.296, 10.658], [0.667, 8.96, 8.639], [5.864, 4.019, 12.372], [0.665, 9.255, 12.782], [5.482, 9.357, 13.636], [5.403, 6.113, 15.884], [2.012, 4.431, 22.98], [9.009, 4.425, 22.986], [0.26, 0.29, 22.688], [0.266, 7.015, 24.081], [5.504, 8.749, 19.147], [5.542, 7.263, 20.543], [7.263, 5.54, 22.701], [6.941, 7.236, 16.529], [7.263, 0.291, 22.695], [5.515, 5.871, 24.512], [0.245, 3.012, 22.497], [3.762, 1.762, 24.081], [8.948, 4.83, 20.844], [2.01, 0.622, 24.498], [5.297, 2.037, 20.401], [5.509, 3.059, 24.466], [3.805, 10.189, 18.951], [2.021, 8.315, 24.444], [3.779, 8.264, 22.493], [0.257, 1.763, 24.08], [2.276, 2.572, 17.258], [3.77, 7.017, 24.081], [0.233, 5.232, 18.829], [9.016, 8.312, 24.458], [7.475, 2.536, 19.296], [2.016, 5.875, 24.504], [2.004, 3.061, 24.447], [5.516, 9.676, 22.977], [0.124, 6.205, 20.563], [9.012, 0.617, 24.506], [3.765, 0.291, 22.686], [5.52, 8.313, 24.456], [7.149, 0.907, 20.386], [3.489, 7.809, 16.368], [5.515, 4.426, 22.989], [0.745, 10.468, 18.65], [3.758, 0.846, 20.633], [1.975, 10.038, 20.886], [5.687, 3.672, 19.229], [5.507, 0.616, 24.504], [6.746, 10.395, 18.718], [2.232, 2.048, 20.372], [7.26, 1.763, 24.088], [2.046, 4.953, 20.934], [9.011, 9.676, 22.979], [2.848, 8.461, 14.656], [9.018, 5.869, 24.51], [3.77, 3.012, 22.5], [7.091, 5.072, 18.723], [3.767, 5.539, 22.696], [2.129, 8.953, 19.041], [9.06, 7.354, 20.316], [5.54, 9.989, 20.9], [7.016, 0.584, 15.068], [9.003, 3.06, 24.464], [7.258, 3.01, 22.503], [2.014, 9.681, 22.973], [1.822, 7.348, 20.193], [0.262, 5.537, 22.695], [3.746, 6.182, 20.382], [0.822, 2.12, 15.056], [0.414, 1.402, 16.982], [0.047, 2.412, 19.034], [10.103, 10.46, 15.895], [0.297, 6.182, 14.992], [0.41, 0.954, 20.384], [5.528, 4.8, 20.904], [0.26, 8.262, 22.495], [7.268, 7.017, 24.088], [7.384, 6.298, 20.36], [7.269, 8.261, 22.498], [2.914, 5.905, 15.97], [3.807, 7.587, 18.687], [1.858, 0.679, 11.694], [7.077, 7.608, 18.483], [1.436, 4.106, 14.12], [1.886, 3.796, 19.076], [3.123, 2.003, 10.626], [3.908, 0.971, 15.878], [9.224, 2.419, 16.785], [9.066, 1.782, 14.495], [3.895, 4.792, 18.941], [1.798, 8.473, 17.118], [3.507, 9.278, 12.51], [0.438, 8.554, 14.945], [8.982, 3.88, 18.437], [5.792, 0.485, 16.814], [9.455, 4.037, 14.482], [9.03, 0.291, 20.798], [5.304, 8.76, 16.875], [8.562, 4.066, 11.894]]}, "structure_after_r2SCAN": {"cell_angstrom": [10.5, 10.5, 30.0], "elements": "O O O O O O Si Si Si O O O Si O Si Si Si Si O O O O O Si O O O Si O O Si O O O Si O O O Si O O Si O O O O O Si Si O Si O O O O O Si O O Si O Si O Si Si Si O O Si O O O O Hf Hf O Hf Hf O O Hf O O O Hf O O O O O O O Hf O Hf O O O O O Hf Hf O O O Hf Hf Hf O Hf O Hf O O O Hf O Hf O O O O O Hf O O O O O Hf O O Hf O Hf O O O Hf O O Hf Hf O O O O O Pr Dy Dy O O Pr O O Pr Pr Dy Dy O O O O", "tags": "11001100000011010001100001110101101101101100000100001011100001010101011112222112122221212122212121222122211211112112121221211112221211111111221211111111111111111111", "positions_angstrom": [[0.446, 5.023, 12.19], [3.834, 7.759, 10.861], [2.245, 6.961, 6.274], [9.739, 0.756, 5.488], [7.337, 1.83, 11.951], [7.193, 10.203, 10.368], [4.377, 3.445, 7.056], [8.325, 4.834, 6.836], [2.793, 5.748, 7.203], [3.972, 4.904, 6.423], [1.731, 2.239, 9.126], [9.006, 8.667, 5.815], [6.916, 9.715, 14.108], [8.758, 6.318, 13.117], [6.05, 4.673, 9.064], [8.028, 0.383, 11.558], [5.438, 9.182, 6.892], [8.047, 7.608, 6.612], [8.058, 1.578, 7.258], [3.905, 3.707, 15.357], [3.742, 5.132, 10.901], [2.16, 9.079, 8.025], [0.265, 2.458, 7.064], [9.608, 6.411, 8.847], [4.755, 3.789, 8.616], [6.873, 3.662, 9.999], [8.106, 5.944, 15.866], [0.54, 10.311, 11.497], [3.973, 8.956, 6.217], [4.854, 2.6, 17.466], [6.451, 1.424, 7.136], [7.53, 8.575, 15.12], [4.061, 5.506, 13.553], [10.213, 9.863, 7.695], [9.442, 5.43, 11.88], [3.166, 3.251, 12.491], [1.187, 9.284, 5.617], [5.671, 6.112, 9.655], [4.205, 4.457, 12.304], [9.506, 5.06, 7.949], [9.297, 6.132, 10.412], [4.07, 5.298, 15.172], [5.422, 9.258, 8.535], [1.712, 4.614, 7.674], [3.032, 2.526, 6.942], [6.487, 8.022, 6.486], [5.645, 2.652, 6.424], [4.088, 6.48, 9.977], [9.346, 2.083, 6.398], [3.34, 6.514, 8.515], [2.411, 8.58, 6.489], [6.914, 4.845, 7.683], [8.032, 10.004, 12.928], [8.411, 7.38, 8.221], [0.562, 9.478, 10.128], [9.632, 0.695, 11.446], [3.588, 2.473, 16.407], [0.404, 7.352, 8.618], [8.251, 6.157, 5.899], [1.647, 2.975, 7.697], [6.047, 0.08, 6.332], [9.136, 5.707, 14.62], [5.942, 1.275, 8.669], [7.103, 3.406, 11.554], [10.173, 9.781, 6.074], [5.746, 10.451, 9.599], [8.738, 3.546, 5.914], [4.585, 0.308, 10.659], [0.667, 8.96, 8.639], [5.766, 3.933, 12.317], [0.666, 9.282, 12.715], [5.483, 9.385, 13.54], [5.184, 6.248, 15.864], [1.837, 4.597, 22.804], [8.834, 4.59, 22.81], [0.085, 0.455, 22.512], [0.09, 7.18, 23.905], [5.349, 8.885, 19.015], [5.373, 7.395, 20.41], [7.088, 5.706, 22.525], [6.8, 7.316, 16.462], [7.088, 0.456, 22.519], [5.339, 6.036, 24.336], [0.069, 3.177, 22.321], [3.586, 1.927, 23.905], [8.769, 4.968, 20.672], [1.835, 0.787, 24.322], [5.13, 2.178, 20.254], [5.334, 3.225, 24.29], [3.645, 10.31, 18.778], [1.845, 8.48, 24.268], [3.604, 8.429, 22.317], [0.081, 1.928, 23.904], [2.149, 2.656, 17.132], [3.595, 7.182, 23.904], [0.054, 5.339, 18.645], [8.84, 8.477, 24.282], [7.322, 2.682, 19.139], [1.841, 6.04, 24.328], [1.828, 3.227, 24.271], [5.34, 9.842, 22.8], [-0.05, 6.317, 20.378], [8.836, 0.782, 24.33], [3.589, 0.456, 22.51], [5.345, 8.478, 24.28], [6.98, 1.054, 20.21], [3.387, 7.827, 16.267], [5.34, 4.591, 22.813], [0.58, 10.574, 18.478], [3.585, 0.981, 20.45], [1.813, 10.17, 20.711], [5.526, 3.796, 19.065], [5.331, 0.782, 24.328], [6.589, 10.526, 18.563], [2.047, 2.175, 20.218], [7.084, 1.928, 23.912], [1.877, 5.086, 20.757], [8.836, 9.841, 22.803], [2.801, 8.505, 14.565], [8.843, 6.035, 24.334], [3.594, 3.178, 22.324], [6.912, 5.212, 18.54], [3.592, 5.704, 22.52], [1.969, 9.076, 18.874], [8.904, 7.483, 20.16], [5.361, 10.135, 20.734], [6.974, 0.634, 14.944], [8.827, 3.225, 24.288], [7.082, 3.175, 22.327], [1.838, 9.846, 22.797], [1.64, 7.473, 20.018], [0.086, 5.703, 22.519], [3.584, 6.298, 20.208], [0.723, 2.225, 14.942], [0.253, 1.507, 16.818], [-0.133, 2.536, 18.858], [9.976, 10.574, 15.715], [0.074, 6.337, 14.999], [0.236, 1.073, 20.194], [5.358, 4.932, 20.729], [0.084, 8.428, 22.319], [7.092, 7.182, 23.912], [7.223, 6.432, 20.197], [7.094, 8.426, 22.322], [2.716, 5.934, 15.775], [3.66, 7.708, 18.556], [1.896, 0.681, 11.637], [6.944, 7.75, 18.391], [1.317, 4.296, 14.135], [1.708, 3.909, 18.914], [3.145, 2.042, 10.611], [3.781, 1.054, 15.729], [9.049, 2.488, 16.612], [8.992, 1.855, 14.316], [3.728, 4.913, 18.766], [1.676, 8.541, 16.971], [3.485, 9.312, 12.433], [0.395, 8.646, 14.872], [8.801, 4.008, 18.198], [5.672, 0.552, 16.626], [9.391, 4.133, 14.447], [8.858, 0.427, 20.636], [5.181, 8.844, 16.743], [8.492, 4.08, 11.919]]}, "notes_on_the_results": {"known_limit": "Where our DFT code holds a lanthanide's 4f shell in the core, it uses pslibrary's PAW files with an added f projector. That projector was set by agreement with VASP, so a repeat in VASP isn't wholly independent. "}, "run_times": ["melt and quench of 2 cells with the learned potential PET-MAD, 64 runs (164 atoms): 3,172 to 6,674 s each on 4 vCPUs (AMD EPYC, Intel Xeon).", "r²SCAN relaxation in our DFT code, 128 runs (164 atoms): 151 to 1,107 s each on 16 vCPUs (AMD EPYC, Intel Xeon).", "HSE06 single point in our DFT code, 4 runs (164 atoms): 592 to 872 s each on 16 vCPUs (AMD EPYC, Intel Xeon)."]}